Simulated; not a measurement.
{"formula": "CaAu2In2", "space_group": "Pnma", "property": "electric field gradients and quadrupole couplings", "method": {"name": "r²SCAN", "program": "dft", "known_error": "These runs use's own PAW data, which differ from the ground state's."}, "notes": ["The gradients are for atoms at rest. Vzz is the tensor's principal value of largest size. A coupling is the size of eQVzz/h, for the isotope's tabulated quadrupole moment Q (Stone, IAEA, INDC(NDS)-0833, 2021). A site's number counts its element's sites in the structure's order.", "Spin–orbit coupling is left out, which can move the gradients at and beside Au and In. In our tests it moved some heavy elements' by next to nothing, and Bi's in Bi₂Se₃ by over half.", "At Ca, In1 and In2, a coarser mesh of k-points may change the gradient by up to a quarter, or by 0.04 × 10²¹ V/m² where it is small."], "caution": "Some of these results are doubtful; see the notes after them.", "values": {"sites": {"Ca": {"Vzz_1e21_V_per_m2": 1.04, "asymmetry": 0.01, "isotope": "43Ca", "quadrupole_coupling_size_MHz": 1.03, "highest_NQR_line_MHz": 0.22}, "Au1": {"Vzz_1e21_V_per_m2": 11.0, "asymmetry": 0.8, "Vzz_axis": "at 88° to its shortest bond (to In)", "isotope": "197Au", "quadrupole_coupling_size_MHz": 145, "highest_NQR_line_MHz": 79.8}, "Au2": {"Vzz_1e21_V_per_m2": 32.9, "asymmetry": 0.23, "Vzz_axis": "at 82° to its shortest bond (to In)", "isotope": "197Au", "quadrupole_coupling_size_MHz": 435, "highest_NQR_line_MHz": 219}, "In1": {"Vzz_1e21_V_per_m2": -6.25, "asymmetry": 0.57, "isotope": "115In", "quadrupole_coupling_size_MHz": 117, "highest_NQR_line_MHz": 18.9}, "In2": {"Vzz_1e21_V_per_m2": -7.34, "asymmetry": 0.3, "isotope": "115In", "quadrupole_coupling_size_MHz": 137, "highest_NQR_line_MHz": 22.7}}}, "structure": {"cell": {"a": 8.396, "b": 4.575, "c": 12.261}, "sites": [["Ca", "4c", 0.1996, 0.25, 0.1676], ["Au", "4c", 0.0088, 0.25, 0.6705], ["Au", "4c", 0.4031, 0.25, 0.4881], ["In", "4c", 0.088, 0.25, 0.4417], ["In", "4c", 0.1648, 0.25, 0.8618]], "relaxed_in": "r²SCAN", "starting_structure": "a guess, made by putting other elements into another crystal's structure, and relaxing or resizing it with learned potentials"}, "ground_state": {"method": "r²SCAN", "program": "dft", "energy_above_hull_meV_per_atom": 10, "magnetic_order": "none"}, "notes_on_the_results": {"notes": ["By Löwdin's projections in the DFT code, Au1's d orbitals hold 9.65 electrons, and dxy + dx²−y² − (dxz + dyz)/2 − dz² is −0.03, with z along the axis of Vzz; Au2's d orbitals hold 9.66 electrons, and dxy + dx²−y² − (dxz + dyz)/2 − dz² is −0.06, with z along the axis of Vzz. These counts move charge from anions to cations, so they compare only between sites with like neighbours, and to about 0.03 electron. A positive imbalance makes Vzz more positive, but uneven p orbitals, which aren't counted, often outweigh it.", "The gradient at Au1 and Au2 is less sure than the known error says. Those of linear gold(I) were 11 to 38% too small, and those of square-planar gold(III) up to 1.9 mm/s off, most of all where the measured one is near zero.", "Where the asymmetry is near 1, Vzz's sign and axis say little."]}, "run_times": {"this_property": ["r²SCAN single point with electric field gradients (20 atoms, 396 k-points): 4.5 min on 4 vCPUs (Intel Xeon).", "r²SCAN single point with electric field gradients on a coarser k-mesh as a check (20 atoms, 192 k-points): 2.1 min on 4 vCPUs (Intel Xeon).", "r²SCAN single point (20 atoms, 192 k-points): 32 s on 16 vCPUs (AMD EPYC).", "Together these used 35 vCPU-minutes."]}}